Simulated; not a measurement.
{"formula": "ZnGaAlF6", "space_group": "P312", "property": "lattice thermal conductivity", "of": {"temperature_K": 600}, "method": {"name": "the phonons' Boltzmann equation with three-phonon, four-phonon and isotope scattering, and wave-like tunnelling between branches, on forces from r²SCAN", "program": "The DFT code, phono3py 4.13 and FourPhonon 1.3, with our own scripts for the force constants", "known_error": "In our tests near 300 K, some in PBEsol, crystals that were too anharmonic for this method or had imaginary modes came out at 0.3 to 4 times the measured value."}, "notes": ["The crystal is taken as perfectly ordered, and any mixing of its elements on one kind of site, as in a solid solution, would usually lower the conductivity, and greatly if their masses differ widely.", "Wavevectors q are in the reciprocal axes of the conventional cell.", "The remaining notes are on the crystal's structure and ground state.", "The gap of a halide in r²SCAN is typically 25 to 35% too narrow, by our tests."], "caution": "Some of these results are doubtful; see the notes after them.", "values": {"conductivity_W_per_m_K": null}, "structure": {"cell": {"a": 5.162, "c": 5.583}, "sites": [["Zn", "1a", 0, 0, 0], ["Ga", "1d", "1/3", "2/3", 0.5], ["Al", "1e", "2/3", "1/3", 0], ["F", "6l", 0.3644, 0.0572, 0.8156]], "relaxed_in": "r²SCAN", "starting_structure": "a calculated one from the Alexandria database"}, "ground_state": {"method": "r²SCAN", "program": "dft", "energy_above_hull_meV_per_atom": 118, "magnetic_order": "none"}, "notes_on_the_results": {"notes": ["The conductivity isn't settled, since at 600 K the calculated widths of its phonons are on average 27.4% of their frequencies, counting none as over 100%, and we trust this perturbation theory only up to 8%. Without four-phonon scattering, whose calculated rates are unsure once they are so high, the mean width would be 12.0%. The fitted force constants give no imaginary phonon.", "The solution itself came to 0.78 W/(m K), as a mean over directions. That and the figures below may be far off, and count as no values. In our tests, crystals that were too anharmonic mostly came out at 0.4 to 0.9 times their measured conductivities, but CuI at 4 times. The force constants were fitted to the forces in 158 randomly displaced supercells, with Born charges found by perturbation theory with r²SCAN.", "By direction, the solution came to 0.91 W/(m K) in the plane of a and b, and 0.53 along c.", "The heat capacity is 2.75 MJ/(m³ K). In displacements as large as classical thermal motion's, the cubic forces are 27% of the harmonic ones. The strongest bonds set that figure, which says little of a loosely held atom. Over all the modes, most of which carry little heat, the phonons' widths are on average 27.4% of their frequencies, and would be 12.0% without four-phonon scattering. Four-phonon collisions make 42% of the scattering of those that carry the heat.", "Half of the heat is carried by phonons below 128 cm⁻¹, and nine tenths below 430, in a spectrum that reaches 644 and whose widest gap runs from 463 to 524. Half is carried by free paths of over 0.35 nm, in modes that hold 5.5% of the heat capacity. Half is carried by phonons that are faster than 1.8 km/s, and half by those that live longer than 0.20 ps. These medians follow whichever modes still carry the heat, so more scattering can raise them.", "By frequency, in steps of 100 cm⁻¹ from zero, the shares of the heat are 38, 34, 12, 5, 2 and 5%, with 4% above 600. By branch, counted from the lowest at each wavevector, the first 6 carry 6, 10, 12, 2, 4 and 8%, and the other 21 together 59%.", "These are the 8 modes with the largest shares of the heat on this mesh of 1,089 wavevectors, each with its number of equivalent wavevectors, its frequency, speed and lifetime, and their joint share: branch 3 at q = (1/11, 0, 0), ×6, 35 cm⁻¹, 5.0 km/s, 1.2 ps, 5.0%; branch 3 at q = (1/11, 0, 1/9), ×12, 39 cm⁻¹, 4.1 km/s, 0.94 ps, 4.8%; branch 2 at q = (1/11, 0, 0), ×6, 16 cm⁻¹, 2.1 km/s, 3.0 ps, 2.3%; branch 1 at q = (1/11, 0, 1/9), ×12, 18 cm⁻¹, 2.1 km/s, 0.75 ps, 1.0%; branch 2 at q = (1/11, 0, 1/9), ×12, 19 cm⁻¹, 1.9 km/s, 0.77 ps, 0.9%; branch 6 at q = (3/11, 0, 4/9), ×12, 103 cm⁻¹, 3.8 km/s, 0.28 ps, 0.8%; branch 7 at q = (4/11, −1/11, 1/3), ×12, 119 cm⁻¹, 3.4 km/s, 0.28 ps, 0.7%; branch 7 at q = (4/11, −1/11, 4/9), ×12, 117 cm⁻¹, 3.6 km/s, 0.24 ps, 0.7%. The modes nearest Γ also stand for the longer waves that the mesh misses, so their shares, and those of the lowest frequencies, depend on the mesh. The four-phonon rates are sampled at random, so the lifetime and share of a mode that is scattered mostly that way can be far off.", "It would be 27% higher without four-phonon scattering, the same with one isotope of each element, and the same by relaxation times. Tunnelling between modes gives 77% of it, or 0.60 W/(m K), which is left out of the shares of the heat above. In grains of 100 nm, whose walls scatter every phonon, it is 0.78 W/(m K), or 100% as much. That includes 0.60 W/(m K) of tunnelling, which was calculated again with the walls' scattering added to the modes' widths. Of the heat in those grains, tunnelling aside, half is carried below 128 cm⁻¹ and nine tenths below 432, and the lowest three branches carry 27%. With tunnelling, the conductivity within such a grain is 0.90 W/(m K) along a, 0.90 along b and 0.53 along c. Tunnelling isn't calculated again for the mean values without four-phonon scattering and with one isotope of each element, but is held at 0.60 W/(m K).", "By the fitted force constants, the lowest optical mode at Γ is 43 cm⁻¹, moving the atoms mostly along c, with 70% of its kinetic energy on Ga and 26% on F; and the lowest mode of the waves that double the cell, at M, is 20 cm⁻¹, with 58% of its kinetic energy on Ga, 26% on F and 13% on Zn. Under 40 cm⁻¹ the fit can be off by tens of cm⁻¹, and can hide a weak instability. A mode can be low because its atoms are heavy, so these shares needn't show which atom is held most loosely.", "At 600 K its phonons are strongly damped. Heat then also shifts their frequencies, which is left out, and can change the value by a third or more.", "A separate calculation of its harmonic spectrum, by frozen waves, found no imaginary mode at its own wavevectors."]}, "run_times": {"this_property": ["Drawing of randomly displaced supercells: 1 s on 4 vCPUs (Intel Xeon).", "r²SCAN single point, 158 runs: from 8 s (27 atoms, 2×2×2 k-mesh) to 29 s (45 atoms, 9 k-points) on 4 vCPUs (AMD EPYC), summing to 45 min.", "r²SCAN single point, 4 runs (45 atoms, 12 k-points): 8 to 11 s each on 16 vCPUs (AMD EPYC), summing to 36 s.", "r²SCAN DFPT permittivity and Born charges with their ground state (9 atoms, 81 k-points, further k-points of its own for the field's response): 14 s on 4 vCPUs (AMD EPYC).", "phono3py and FourPhonon, phonon Boltzmann transport with three-phonon scattering and randomly sampled four-phonon processes, after a fit of force constants to given forces (9 atoms, 1,089 three-phonon q-points): 4.1 min on 16 vCPUs (Intel Xeon).", "Together these used 4.2 vCPU-hours."]}}